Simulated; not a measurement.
{"formula": "KAlSiO4", "space_group": "P31c", "property": "band gap", "method": {"name": "HSE06, without phonons or spin–orbit coupling, but for the values that name the coupling", "program": "dft"}, "structure": {"cell": {"a": 5.147, "c": 8.774}, "sites": [["K", "2a", 0, 0, 0], ["Al", "2b", "1/3", "2/3", 0.1929], ["Si", "2b", "1/3", "2/3", 0.8107], ["O", "2b", "1/3", "2/3", 0.9951], ["O", "6c", 0.0149, 0.3909, 0.7526]], "relaxed_in": "r²SCAN", "starting_structure": "a measured one from the Crystallography Open Database"}, "values": {"band_gap_eV": 6.34, "gap_type": "direct", "valence_top_at": "Γ", "conduction_bottom_at": "Γ", "least_direct_gap_eV": 6.34, "band_gap_with_spin_orbit_eV": 6.34}, "ground_state": {"method": "r²SCAN", "program": "dft", "energy_above_hull_meV_per_atom": 0, "band_gap_eV": 5.22, "magnetic_order": "none"}, "notes_on_the_results": {"notes": ["Spin–orbit coupling doesn't change the gap in r²SCAN on this structure, and so is taken not to change HSE06's."], "on_the_method": {"known_error": "In our tests on 19 crystals other than halides to which it gave over 6 eV, HSE06 missed the measured gap, mostly an edge of absorption, by 0.65 eV on average, and was usually too narrow."}}, "run_times": {"this_property": ["HSE06 single point with band energies (14 atoms, 48 k-points, bands at 2 k-points): 18 s on 16 vCPUs (AMD EPYC).", "r²SCAN+SOC single point with band energies (14 atoms, 48 k-points, with a search for the band edges over many further k-points): 25 s on 16 vCPUs (AMD EPYC).", "Together these used 11 vCPU-minutes.", "Of these, the runs added for a study of the band edges with spin–orbit coupling (methods run: r²SCAN+SOC) used 6.7 vCPU-minutes.", "A calculation may also rest on runs that weren't added for it."]}}